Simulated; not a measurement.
{"formula": "BaZnO2", "space_group": "P3_121", "property": "point defect", "of": {"defect": "interstitial Ba"}, "method": {"name": "HSE06 supercell at one k-point, with the atoms held where r²SCAN left them after a search in PBEsol, and corrected for its size", "program": "VASP 6.6.1, with our DFT code for the band gap and the permittivities, and pydefect 0.10.1 for the correction", "known_error": "This sort of defect wasn't checked systematically, but donors' levels deeper than 0.1 eV were 0.3 eV from measured ones on average, and anion vacancies' 0.5 eV."}, "notes": ["Charges from +2 to 0 were calculated, in a supercell of 72 atoms whose images lie 10.2 Å apart. There, at one mean-value k-point, away from Γ, VASP relaxed five defect structures with PBEsol, and then, with r²SCAN, the best at each charge that the defect held. A relaxation stops, often at its first step in the second functional, once it is predicted to gain under 4 meV more in the first or 8 meV in the second, and that gain is counted. One that runs out of steps may have up to 50 meV left. The size correction (after Kumagai and Oba) uses a static permittivity of 13.2 to 14.4 by axis.", "Only its likeliest places were calculated, so a lower one may have been missed. Only the nearest neighbours are listed, so longer bonds may be left out.", "The remaining notes are on the crystal's structure and ground state.", "The gap in r²SCAN is typically 20 to 30% too narrow, by our tests."], "caution": "Some of these results are doubtful; see the notes after them.", "values": {"host_band_gap_eV": 3.94, "stable_charges": [2, 1, 0], "further_charges_may_be_stable": true, "transition_levels": [{"charges": "+2/+1", "above_valence_band_eV": 3.83, "below_conduction_band_eV": 0.11, "kind": "shallow donor"}, {"charges": "+1/0", "above_valence_band_eV": 3.91, "below_conduction_band_eV": 0.03, "kind": "shallow donor"}]}, "structure": {"cell": {"a": 5.88, "c": 6.729}, "sites": [["Ba", "3a", 0.3458, 0, "1/3"], ["Zn", "3b", 0.4162, 0, "5/6"], ["O", "6c", 0.1269, 0.7035, 0.9592]], "relaxed_in": "r²SCAN", "starting_structure": "a measured one from the Crystallography Open Database"}, "ground_state": {"method": "r²SCAN", "program": "our DFT code", "energy_above_hull_meV_per_atom": 0, "magnetic_order": "none"}, "notes_on_the_results": {"notes": ["VASP then ran HSE06 on two of the defect's structures and on the perfect cell, with the atoms held. Those are the states that were stable in r²SCAN or might become so, and the hybrid hasn't tested any other charge. The valence-band top is the perfect cell's highest level, moved by r²SCAN's step from its k-point to the true top, and the gap of 3.9 eV is HSE06's by our DFT code.", "As the Fermi level rises through the gap, the defect's charge goes from +2 to +1, then 0. (+2/+1) is shallow: no deeper state of its electron was found, and a hydrogen-like model with a calculated band mass of 0.39 free-electron masses binds it by roughly 0.11 eV. (+1/0) is shallow: no deeper state of its electron was found, and a hydrogen-like model with a calculated band mass of 0.39 free-electron masses binds it by roughly 0.029 eV. No negative state was found to be stable in the gap.", "Counting from the valence-band top, the study from r²SCAN's energies, in the same gap, has (+2/+1) shallow, about 0.11 eV from the conduction-band bottom by a hydrogen-like model; (+1/0) shallow, about 0.029 eV from the conduction-band bottom by a hydrogen-like model.", "At a charge of +2, it has 6 O at 2.56 to 3.05 Å, 2 Zn at 2.87 Å and 1 Ba at 3.09 Å, and one Ba atom has moved 0.7 Å away from it.", "In HSE06 some of the charge is in a band at a charge of +1, so that state is left out.", "No run was made at a negative charge, since the search stops where PBEsol shows no level of the defect's own for more electrons, so such a state isn't ruled out.", "These further numbers aren't settled. A state at a charge of +1 isn't counted, since some of the charge is in a band. If it is counted, then by HSE06's own states, at +2 and +1, (+2/+1) lies 0.04 eV below the conduction-band bottom. The energy of so spread an electron depends on the cell. At its one k-point, the perfect crystal's lowest empty level lies 0.54 eV above the conduction-band bottom, and the electron gains up to 0.11 eV by exchange with itself.", "A shallow level's depth isn't the hybrid's own, since the model takes its mass and permittivity from the study in r²SCAN. HSE06 often makes so wide a gap too narrow, by a few tenths of an eV or, in the widest, by over 2 eV, so levels may lie further from one edge or both than is given, and one just inside the true gap may be missed."]}, "run_times": {"this_property": ["Our DFT code, r²SCAN single point (12 atoms, 4×4×4 k-mesh): 11 s on 4 vCPUs (Intel Xeon Platinum 8488C).", "Our DFT code, HSE06 single point with band energies (12 atoms, 4×4×4 k-mesh, bands at 1 k-point): 26 s on 16 vCPUs (AMD EPYC).", "Our DFT code, r²SCAN single point with band energies (12 atoms, 5×5×5 k-mesh, bands at 4 k-points): 8 s on 4 vCPUs (AMD EPYC 9R45).", "Our DFT code, r²SCAN DFPT Γ-point phonons, permittivity and Born charges with their ground state (12 atoms, 100 k-points, 100-point k-mesh for the density and further k-points of its own for the field's response): 86 s on 4 vCPUs (AMD EPYC 9R45).", "pydefect, finite-size charge corrections, 6 runs: 2 to 3 s each on 4 vCPUs (Intel Xeon), summing to 13 s.", "Its runs, timed or not, include those on the perfect crystal, and the semilocal search for the defect's structures."]}}